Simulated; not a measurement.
{"formula": "UZr4N5", "space_group": "I4/m", "property": "Bader charges", "method": {"name": "r²SCAN, with Bader's analysis of the density", "program": "our DFT code", "known_error": "In our tests on over 100 crystals, our DFT code's and VASP's mean charges of an element differed by 0.01 e in the median, and by about 0.3 e at most, in perchlorates, where our DFT code's match a calculation with all the electrons."}, "notes": ["A Bader charge is not an oxidation state: in a salt it's usually smaller, and in an alloy it also counts how the atoms share the space.", "Our own script averages the atoms' charges, and gives any maximum of the density on a bond between two like atoms of a non-metal or metalloid to those atoms.", "Electrons between the atoms, as in an electride, count as an atom's unless the density has a maximum there.", "The values leave out spin–orbit coupling.", "The remaining notes are on the crystal's structure and ground state.", "A partly filled 5f shell has several states in r²SCAN, and a calculation can end in one that is up to 0.1 eV per atom above the lowest, with another gap and another ranking of the magnetic orders. In our tests, r²SCAN's volumes for metals with moments on uranium ran from 4% too small to 7% too large. In our tests against measurement, r²SCAN bound U₂N₃ too strongly, by 0.12 to 0.15 eV per atom, though it had UN's formation energy right.", "Spin–orbit coupling, which is left out, splits the 5f bands of uranium, and DFT can miss strong correlation in them, so the real states at the Fermi level may be quite different."], "caution": "The crystal's structure or ground state is in some doubt; see the notes after the results.", "values": {"mean_charges_e": {"U": 1.94, "Zr": 1.91, "N": -1.91}, "mean_basin_volumes_Å3": {"U": 15.9, "Zr": 11.9, "N": 12.3}}, "structure": {"cell": {"a": 7.32, "c": 4.668}, "sites": [["U", "2a", 0, 0, 0], ["Zr", "8h", 0.1986, 0.4064, 0], ["N", "2b", 0, 0, 0.5], ["N", "8h", 0.1004, 0.7021, 0]], "relaxed_in": "r²SCAN", "starting_structure": "a calculated one from the Alexandria database"}, "ground_state": {"method": "r²SCAN", "program": "our DFT code", "energy_above_hull_meV_per_atom": 27, "magnetic_order": "antiferromagnetic", "kind_of_order_is_decided_in_this_method": false}, "notes_on_the_results": {"notes": ["The remaining notes are on the crystal's structure and ground state.", "The ground state's moments on uranium are the spins alone, without the orbital moments that spin–orbit coupling brings. The real moments on uranium, and their order, may be quite different, and in many such metals they vanish.", "The magnetic order is undecided, since the lowest states are too close to rank with confidence. DFT often gives a metal weak moments that the real one lacks, so this one's may not be real."]}, "run_times": {"this_property": ["Our DFT code, r²SCAN single point with Bader charges (20 atoms, 384 k-points, spin-polarised): 76 s on 16 vCPUs (Intel Xeon)."]}}